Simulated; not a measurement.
{"material": "Ccce AuSn₄(010) on P6₃/mmc Ti₂AlC(0001)", "family": "joints between two conductors", "design": {"substrate": "Ti2AlC", "film": "AuSn4", "fit": 1}, "method": "One abrupt interface between two stoichiometric slabs in vacuum, at 0 K, with the film strained to the substrate. Each crystal was relaxed beforehand in r²SCAN+rVV10 in VASP. The learned potential PET-MAD ranked its faces and endings, and with D3 chose the arrangement, and but for a ferromagnet set the film's thinning and inner displacements and each slab's far face, which DFT holds as they are. r²SCAN+rVV10 in our DFT code (PAW, 480 eV, dipole correction) relaxed up to 6 Å on each side of the interface, and the same atoms of each slab alone, for up to three pairs of endings. The values are those of the pair with the highest work of separation less what its two cuts cost in the potential.", "check_against_measurements": {"summary": "The works were compared with published values for 30 pairs. The 6 pairs of solid elements, whose values rest on estimated surface energies, were 0.27 J/m² off (root mean square), but the 24 of a metal on a carbide, nitride or boride, mostly measured as liquid drops and then raised by 28% (the median by which the solid metals' calculated surface energies exceed their liquids' measured surface tensions), were 1.3 J/m² too high on average, and their differences hardly beat predicting none (1.15 against 1.26 J/m²). The work functions of 41 faces, nearly all of elements, were 0.31 eV off, and 0.11 eV too low on average. Works between other compounds, and the distance, are unchecked. About a fifth of the library was added after this comparison: most of its magnets, ordered alloys and semimetals, every crystal of over 24 atoms, and those with Pr, Nd or a noble gas.", "properties": {"work of separation": {"bar": "missed, with an error in a change of 1.18 J/m², against a bar of 0.45 and 1.44 for predicting no change", "least_change_taken_as_resolved": "1.45 J/m²"}, "contact potential": {"bar": "missed, with an error in a change of 0.41 eV, against a bar of 0.30 and 0.82 for predicting no change", "least_change_taken_as_resolved": "0.45 eV"}}}, "warnings": ["Nothing tests whether the two crystals would react, or whether this interface could be grown. Other faces, endings or oxygen contents can give very different values."], "caution": "Some of these results are doubtful; see the notes after them.", "substrate": {"formula": "Ti2AlC", "space_group": "P6_3/mmc", "lattice_lengths_A": [3.052, 3.052, 13.682], "face": "(0001)", "cells_in_the_ending": 1, "outer_planes_before_relaxing": "Ti, C at 1.1 Å, Ti at 2.3 Å", "bare_work_function_eV": 4.82}, "film": {"formula": "AuSn4", "space_group": "Ccce", "lattice_lengths_A": [6.533, 11.803, 6.516], "face": "(010)", "cells_in_the_ending": 1, "outer_planes_before_relaxing": "Au, Sn₄ at 1.5 Å", "bare_work_function_eV": 4.2}, "fit": "3 cells of AuSn₄(010) on 15 of Ti₂AlC(0001), with [101] along [11-20], in 121.0 Å² and 180 atoms; the film is strained by −0.8% and −4.5% in the plane and +3.1% along its normal", "values": {"work_of_separation_J_per_m2": 3.4, "shortest_distance_across_A": 2.8, "contact_potential_eV": -0.62}, "standard_errors": {}, "definitions": {"work_of_separation_J_per_m2": "The energy to part the interface into two relaxed slabs, with the film still strained.", "shortest_distance_across_A": "The shortest distance between an atom of the substrate and one of the film.", "contact_potential_eV": "The film's work function less the substrate's, on the bare faces that join."}, "search": ["the learned potential PET-MAD, with D3's dispersion, relaxed 32 placings of 2 pairs of endings, and has a work of separation of 3.71 J/m² for this one", "Ti₂AlC ends, before relaxing and in one cell of its face, in Ti, C at 1.1 Å, Ti at 2.3 Å", "AuSn₄ ends, before relaxing and in one cell of its face, in Au, Sn₄ at 1.5 Å"], "other_endings": [], "bonding": "shortest distance across 2.80 Å (Au–Ti, the film's atom first); contacts within 1.17 times their covalent radii and 0.7 Å of both atoms' shortest: Au–Ti 7.4 per nm² at 2.80–2.92 Å, Sn–Ti 29.8 per nm² at 2.87–3.03 Å", "structure": {"cell_A": [[-9.156, 0.0, 0.0], [4.578, -13.216, 0.0], [0.0, 0.0, 38.4]], "symbols": "Al Ti C Ti Al Ti C Ti Al Ti C Ti Al Ti C Ti Al Ti C Ti Al Ti C Ti Al Ti C Ti Al Ti C Ti Al Ti C Ti Al Ti C Ti Al Ti C Ti Al Ti C Ti Al Ti C Ti Al Ti C Ti Al Ti C Ti Al Ti C Ti Al Ti C Ti Al Ti C Ti Al Ti C Ti Al Ti C Ti Al Ti C Ti Al Ti C Ti Al Ti C Ti Al Ti C Ti Al Ti C Ti Al Ti C Ti Al Ti C Ti Al Ti C Ti Al Ti C Ti Al Ti C Ti Au Sn Sn Sn Sn Sn Sn Sn Sn Au Au Sn Sn Sn Sn Sn Sn Sn Sn Au Au Sn Sn Sn Sn Sn Sn Sn Sn Au Au Sn Sn Sn Sn Sn Sn Sn Sn Au Au Sn Sn Sn Sn Sn Sn Sn Sn Au Au Sn Sn Sn Sn Sn Sn Sn Sn Au", "substrate_atoms": 120, "positions_from_the_learned_potential_A": [[-3.05, -8.81, 7.57], [-1.52, -9.69, 9.8], [-3.05, -10.57, 10.96], [-3.05, -8.81, 12.11], [-1.53, -9.69, 14.36], [-3.06, -8.81, 16.61], [-3.05, -10.57, 17.77], [-1.52, -9.67, 18.89], [-4.57, -6.17, 7.57], [-3.05, -7.05, 9.8], [-4.58, -7.93, 10.96], [-4.58, -6.17, 12.11], [-3.05, -7.05, 14.36], [-4.58, -6.17, 16.61], [-4.58, -7.94, 17.77], [-3.06, -7.04, 18.91], [-6.1, -3.53, 7.57], [-4.58, -4.41, 9.8], [-6.1, -5.29, 10.96], [-6.1, -3.52, 12.11], [-4.58, -4.41, 14.36], [-6.1, -3.53, 16.6], [-6.1, -5.29, 17.76], [-4.58, -4.4, 18.88], [-7.62, -0.88, 7.57], [-6.1, -1.76, 9.8], [-7.63, -2.64, 10.96], [-7.63, -0.88, 12.11], [-6.1, -1.76, 14.36], [-7.63, -0.88, 16.6], [-7.63, -2.65, 17.75], [-6.1, -1.76, 18.88], [0.01, -8.81, 7.57], [1.53, -9.69, 9.8], [0.0, -10.57, 10.96], [0.0, -8.81, 12.11], [1.53, -9.69, 14.36], [-0.0, -8.81, 16.6], [-0.0, -10.58, 17.75], [1.51, -9.71, 18.89], [-1.52, -6.17, 7.57], [0.0, -7.05, 9.8], [-1.52, -7.93, 10.96], [-1.52, -6.17, 12.11], [-0.0, -7.05, 14.36], [-1.53, -6.16, 16.61], [-1.53, -7.92, 17.76], [0.01, -7.05, 18.89], [-3.05, -3.53, 7.57], [-1.52, -4.41, 9.8], [-3.05, -5.29, 10.96], [-3.05, -3.52, 12.11], [-1.53, -4.41, 14.36], [-3.05, -3.53, 16.6], [-3.05, -5.29, 17.77], [-1.52, -4.41, 18.92], [-4.57, -0.88, 7.57], [-3.05, -1.76, 9.8], [-4.58, -2.64, 10.96], [-4.58, -0.88, 12.11], [-3.05, -1.76, 14.36], [-4.57, -0.88, 16.6], [-4.57, -2.64, 17.75], [-3.05, -1.76, 18.88], [-1.52, -11.46, 7.57], [0.0, -12.33, 9.8], [-6.1, -0.0, 10.96], [-1.52, -11.45, 12.11], [-0.0, -12.33, 14.36], [-1.53, -11.46, 16.6], [-6.1, -0.01, 17.75], [-0.0, -12.35, 18.9], [-6.1, -8.81, 7.57], [-4.58, -9.69, 9.8], [3.05, -10.57, 10.96], [-6.1, -8.81, 12.11], [-4.58, -9.69, 14.36], [3.05, -8.82, 16.61], [3.05, -10.59, 17.77], [-4.58, -9.7, 18.92], [1.53, -6.17, 7.57], [-6.1, -7.05, 9.8], [1.53, -7.93, 10.96], [1.53, -6.17, 12.11], [-6.1, -7.05, 14.36], [1.53, -6.17, 16.6], [1.53, -7.94, 17.76], [-6.11, -7.06, 18.9], [0.01, -3.53, 7.57], [-7.63, -4.41, 9.8], [0.0, -5.29, 10.96], [0.0, -3.52, 12.11], [-7.63, -4.41, 14.36], [0.0, -3.53, 16.6], [0.0, -5.29, 17.76], [-7.63, -4.41, 18.89], [-1.52, -0.88, 7.57], [0.0, -1.76, 9.8], [-1.52, -2.64, 10.96], [-1.52, -0.88, 12.11], [-0.0, -1.76, 14.36], [-1.52, -0.89, 16.6], [-1.52, -2.65, 17.76], [0.0, -1.75, 18.89], [1.53, -11.46, 7.57], [3.05, -12.33, 9.8], [-3.05, -0.0, 10.96], [1.53, -11.45, 12.11], [3.05, -12.33, 14.36], [1.53, -11.46, 16.6], [-3.05, -0.01, 17.75], [3.05, -12.35, 18.9], [-4.57, -11.46, 7.57], [-3.05, -12.33, 9.8], [-9.15, -0.0, 10.96], [-4.58, -11.45, 12.11], [-3.05, -12.33, 14.36], [-4.57, -11.46, 16.61], [-9.15, -0.0, 17.76], [-3.03, -12.34, 18.91], [-1.47, -12.46, 30.83], [1.03, -13.01, 30.18], [-3.97, -11.89, 30.17], [-0.95, -1.13, 30.23], [2.59, -10.57, 30.24], [0.07, -12.46, 27.42], [-2.99, -12.43, 27.42], [-1.45, -0.74, 27.33], [3.1, -10.93, 27.34], [-3.75, -10.25, 25.74], [-8.33, -1.44, 25.75], [-1.44, -1.98, 23.99], [3.1, -9.4, 24.15], [1.6, -12.35, 24.08], [-4.54, -12.33, 24.08], [-3.07, -3.47, 21.3], [-4.58, -11.59, 21.26], [1.53, -11.52, 21.27], [-7.6, -0.93, 21.29], [-1.52, -0.97, 21.21], [-6.05, -8.05, 30.83], [-3.55, -8.61, 30.18], [0.61, -7.49, 30.17], [-0.95, -9.94, 30.23], [-1.99, -6.16, 30.24], [-4.51, -8.06, 27.42], [1.59, -8.03, 27.42], [-1.45, -9.55, 27.33], [-1.48, -6.53, 27.34], [0.82, -5.85, 25.74], [0.83, -10.25, 25.75], [-1.45, -11.08, 24.16], [-1.46, -5.21, 24.13], [-2.96, -8.14, 24.12], [0.08, -8.14, 23.99], [-1.45, -11.32, 21.24], [-1.5, -6.24, 21.31], [-3.05, -8.81, 21.27], [2.96, -8.85, 21.25], [0.03, -8.74, 21.19], [-1.47, -3.65, 30.83], [1.03, -4.2, 30.18], [-3.97, -3.08, 30.17], [-5.53, -5.53, 30.23], [-6.57, -1.76, 30.24], [0.07, -3.65, 27.42], [-2.99, -3.62, 27.42], [-6.03, -5.15, 27.33], [-6.05, -2.12, 27.34], [-3.75, -1.44, 25.74], [-3.75, -5.84, 25.75], [-5.99, -6.4, 24.06], [-6.06, -0.83, 24.01], [-7.67, -3.63, 23.99], [-4.34, -3.6, 24.01], [1.51, -6.17, 21.32], [-4.55, -0.94, 21.29], [0.04, -3.45, 21.31], [-4.64, -6.09, 21.3], [-6.12, -3.53, 21.1]], "relaxed_positions_A": [[-3.05, -8.81, 7.57], [-1.52, -9.69, 9.8], [-3.05, -10.57, 10.96], [-3.05, -8.81, 12.11], [-1.53, -9.69, 14.36], [-3.05, -8.81, 16.62], [-3.05, -10.57, 17.78], [-1.51, -9.67, 18.89], [-4.57, -6.17, 7.57], [-3.05, -7.05, 9.8], [-4.58, -7.93, 10.96], [-4.58, -6.17, 12.11], [-3.05, -7.05, 14.36], [-4.57, -6.17, 16.62], [-4.58, -7.93, 17.78], [-3.06, -7.05, 18.92], [-6.1, -3.53, 7.57], [-4.58, -4.41, 9.8], [-6.1, -5.29, 10.96], [-6.1, -3.52, 12.11], [-4.58, -4.41, 14.36], [-6.1, -3.53, 16.62], [-6.1, -5.29, 17.77], [-4.58, -4.4, 18.89], [-7.62, -0.88, 7.57], [-6.1, -1.76, 9.8], [-7.63, -2.64, 10.96], [-7.63, -0.88, 12.11], [-6.1, -1.76, 14.36], [-7.63, -0.88, 16.61], [-7.63, -2.64, 17.77], [-6.1, -1.77, 18.88], [0.01, -8.81, 7.57], [1.53, -9.69, 9.8], [0.0, -10.57, 10.96], [0.0, -8.81, 12.11], [1.53, -9.69, 14.36], [0.0, -8.81, 16.61], [-0.0, -10.58, 17.77], [1.51, -9.69, 18.9], [-1.52, -6.17, 7.57], [0.0, -7.05, 9.8], [-1.52, -7.93, 10.96], [-1.52, -6.17, 12.11], [0.0, -7.05, 14.36], [-1.53, -6.16, 16.63], [-1.53, -7.92, 17.77], [-0.0, -7.06, 18.9], [-3.05, -3.53, 7.57], [-1.52, -4.41, 9.8], [-3.05, -5.29, 10.96], [-3.05, -3.52, 12.11], [-1.53, -4.41, 14.36], [-3.04, -3.53, 16.62], [-3.05, -5.28, 17.79], [-1.52, -4.41, 18.94], [-4.57, -0.88, 7.57], [-3.05, -1.76, 9.8], [-4.58, -2.64, 10.96], [-4.58, -0.88, 12.11], [-3.05, -1.76, 14.36], [-4.57, -0.88, 16.61], [-4.57, -2.64, 17.77], [-3.04, -1.75, 18.89], [-1.52, -11.46, 7.57], [0.0, -12.33, 9.8], [-6.1, -0.0, 10.96], [-1.52, -11.45, 12.11], [0.0, -12.33, 14.36], [-1.52, -11.45, 16.61], [-6.1, -0.01, 17.76], [-0.0, -12.35, 18.9], [-6.1, -8.81, 7.57], [-4.58, -9.69, 9.8], [3.05, -10.57, 10.96], [-6.1, -8.81, 12.11], [-4.58, -9.69, 14.36], [3.06, -8.81, 16.62], [3.05, -10.58, 17.79], [-4.57, -9.69, 18.92], [1.53, -6.17, 7.57], [-6.1, -7.05, 9.8], [1.53, -7.93, 10.96], [1.53, -6.17, 12.11], [-6.1, -7.05, 14.36], [1.53, -6.17, 16.62], [1.53, -7.93, 17.77], [-6.11, -7.05, 18.9], [0.01, -3.53, 7.57], [-7.63, -4.41, 9.8], [0.0, -5.29, 10.96], [0.0, -3.52, 12.11], [-7.63, -4.41, 14.36], [-0.0, -3.53, 16.62], [-0.0, -5.29, 17.78], [-7.62, -4.41, 18.9], [-1.52, -0.88, 7.57], [0.0, -1.76, 9.8], [-1.52, -2.64, 10.96], [-1.52, -0.88, 12.11], [0.0, -1.76, 14.36], [-1.52, -0.88, 16.62], [-1.52, -2.65, 17.79], [-0.0, -1.75, 18.9], [1.53, -11.46, 7.57], [3.05, -12.33, 9.8], [-3.05, -0.0, 10.96], [1.53, -11.45, 12.11], [3.05, -12.33, 14.36], [1.53, -11.46, 16.62], [-3.05, -0.0, 17.77], [3.05, -12.35, 18.91], [-4.57, -11.46, 7.57], [-3.05, -12.33, 9.8], [-9.15, -0.0, 10.96], [-4.58, -11.45, 12.11], [-3.05, -12.33, 14.36], [-4.57, -11.45, 16.63], [-9.15, 0.0, 17.78], [-3.03, -12.34, 18.91], [-1.53, -12.49, 30.8], [0.97, -13.05, 30.15], [-4.03, -11.93, 30.15], [-1.01, -1.17, 30.2], [2.53, -10.61, 30.21], [0.01, -12.5, 27.4], [-3.05, -12.47, 27.39], [-1.51, -0.78, 27.31], [3.04, -10.97, 27.31], [-3.82, -10.29, 25.72], [-8.39, -1.48, 25.73], [-1.5, -2.01, 24.03], [3.07, -9.49, 24.16], [1.58, -12.41, 24.07], [-4.58, -12.41, 24.08], [-3.07, -3.46, 21.32], [-4.56, -11.58, 21.27], [1.53, -11.5, 21.27], [-7.59, -0.91, 21.26], [-1.51, -0.95, 21.2], [-6.11, -8.09, 30.8], [-3.61, -8.65, 30.15], [0.55, -7.53, 30.15], [-1.01, -9.98, 30.2], [-2.05, -6.2, 30.21], [-4.57, -8.1, 27.4], [1.53, -8.06, 27.39], [-1.51, -9.59, 27.31], [-1.54, -6.57, 27.31], [0.76, -5.88, 25.72], [0.76, -10.29, 25.73], [-1.49, -11.11, 24.18], [-1.52, -5.18, 24.17], [-2.94, -8.17, 24.16], [0.05, -8.16, 24.02], [-1.43, -11.31, 21.24], [-1.5, -6.22, 21.32], [-3.04, -8.81, 21.28], [2.97, -8.84, 21.25], [0.04, -8.76, 21.18], [-1.53, -3.68, 30.8], [0.97, -4.24, 30.15], [-4.03, -3.12, 30.15], [-5.59, -5.57, 30.2], [-6.63, -1.8, 30.21], [0.01, -3.69, 27.4], [-3.05, -3.66, 27.39], [-6.09, -5.19, 27.31], [-6.12, -2.16, 27.31], [-3.82, -1.48, 25.72], [-3.82, -5.88, 25.73], [-6.06, -6.46, 24.01], [-6.1, -0.85, 23.99], [-7.69, -3.64, 24.03], [-4.47, -3.64, 24.02], [1.51, -6.17, 21.28], [-4.55, -0.91, 21.27], [0.08, -3.45, 21.33], [-4.62, -6.1, 21.28], [-6.09, -3.53, 21.08]], "largest_force_eV_per_A": 0.025}, "notes_on_the_results": {"warnings": ["The interface has rearranged, moving an atom of Au in AuSn₄ by 2.3 Å. The work includes that, and another search could end elsewhere."]}, "run_times": ["structure search with the learned potential PET-MAD and D3 (180 atoms): 212 s on 16 vCPUs (Intel Xeon).", "r²SCAN+rVV10 relaxation of a slab in our DFT code, 3 runs (60 to 180 atoms): 151 to 340 s each on 16 vCPUs (AMD EPYC).", "r²SCAN+rVV10 single point of a slab in our DFT code (180 atoms): 233 s on 60 vCPUs (AMD EPYC).", "r²SCAN+rVV10 single point of a slab in our DFT code, 2 runs (60 to 120 atoms): 138 to 221 s each on 16 vCPUs (AMD EPYC, Intel Xeon)."]}